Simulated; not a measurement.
{"formula": "Mg3Pd12Pt", "space_group": "P4/mmm", "property": "relaxed structure and formation energy", "method": {"name": "r²SCAN", "program": "dft", "known_error": "On alloys and other crystals with few anions or none in our tests, it missed measured formation enthalpies by 0.05 eV per atom and volumes by 1.5% on average. Its competing phases and elements may have used any of our builds. Put on one zero, their energies agreed within 0.13 meV per atom in nine of ten, but about one magnetic run in fifty ended in another state."}, "notes": ["A learned potential took the relaxation's first steps, and DFT finished it. No distortion of lower symmetry was looked for, except any that an order of spins or orbitals brings, so the crystal may be unstable against one.", "The values with spin–orbit coupling rest on a further run, with no atom moved. All the others leave it out.", "The hull is built from a list of measured and predicted phases of these elements, in the same method. Most of those were relaxed by a learned potential and then loosely by DFT, which in a few left the potential's cell as it was.", "In our tests the cohesive energies of 22 transition metals missed by 0.4 eV per atom on average, and a compound carries its elements' errors in proportion.", "The states at the Fermi level are averaged over about 0.1 eV.", "A label such as Mg1 counts that element's sites, in the structure's order.", "The formation energy is relative to hcp Mg, fcc Pd (ferromagnetic in r²SCAN, unlike the real metal; the moments lower that metal by about 10 meV per Pd atom) and fcc Pt.", "Our list of phases has no other structure of this formula, so none was compared."], "values": {"formation_energy_eV_per_atom": -0.357, "energy_above_hull_meV_per_atom": 24, "cohesive_energy_eV_per_atom": 4.11, "band_gap_eV": 0.0, "states_at_fermi_level_per_eV_per_atom": 1.18, "unenhanced_sommerfeld_coefficient_mJ_per_K2_per_mol_of_atoms": 2.77, "density_g_per_cm3": 10.61, "volume_Å3_per_atom": 15.11, "magnetic_order": "none", "formation_energy_with_spin_orbit_eV_per_atom": -0.357, "band_gap_with_spin_orbit_eV": 0.0, "states_at_fermi_level_with_spin_orbit_per_eV_per_atom": 1.13, "dimensions_of_bonding": 3, "is_polar": false, "nearest_neighbours_Å": {"Mg–Pd": 2.76, "Pd–Pd": 2.76, "Pd–Pt": 2.76}, "neighbours": {"Mg1 and Mg2": "12 Pd at 2.76 to 2.78 Å [cuboctahedron]", "Pd1, Pd3 and Pd4": "4 Mg at 2.76 to 2.78 Å and 8 Pd at 2.76 to 2.78 Å [cuboctahedron]", "Pd2": "4 Pt at 2.76 Å and 8 Pd at 2.79 Å [cuboctahedron]", "Pd5": "8 Pd (4 at 2.76, 2 at 2.78 and 2 at 2.79 Å), 2 Mg at 2.78 Å and 2 Pt at 2.79 Å [cuboctahedron]", "Pt": "12 Pd (4 at 2.76 and 8 at 2.79 Å) [cuboctahedron]"}, "shortest_distances_of_other_pairs_Å": {"Mg–Mg": 3.91, "Pt–Pt": 3.91, "Mg–Pt": 3.96}, "lowest_mixture_of_other_formulas": [{"formula": "MgPd5", "space_group": "Cmmm", "share_of_atoms": 0.75, "formation_energy_eV_per_atom": -0.334, "structure_is_from": "Alexandria"}, {"formula": "MgPd3", "space_group": "I4/mmm", "share_of_atoms": 0.167, "formation_energy_eV_per_atom": -0.471, "structure_is_from": "the Materials Project"}, {"formula": "MgPt3", "space_group": "Pm-3m", "share_of_atoms": 0.083, "formation_energy_eV_per_atom": -0.625, "structure_is_from": "the Materials Project"}], "energy_above_that_mixture_meV_per_atom": 24}, "structure": {"cell": {"a": 3.906, "c": 15.845}, "sites": [["Mg", "1a", 0, 0, 0], ["Mg", "2g", 0, 0, 0.2501], ["Pd", "1c", 0.5, 0.5, 0], ["Pd", "1d", 0.5, 0.5, 0.5], ["Pd", "2h", 0.5, 0.5, 0.2499], ["Pd", "4i", 0, 0.5, 0.1251], ["Pd", "4i", 0, 0.5, 0.3747], ["Pt", "1b", 0, 0, 0.5]], "relaxed_in": "r²SCAN", "before_relaxation": {"source": "a calculated one from the Alexandria database", "space_group": "P4/mmm", "cell": {"a": 3.955, "c": 15.904}, "sites": [["Mg", "1a", 0, 0, 0], ["Mg", "2g", 0, 0, 0.2499], ["Pd", "1c", 0.5, 0.5, 0], ["Pd", "1d", 0.5, 0.5, 0.5], ["Pd", "2h", 0.5, 0.5, 0.2499], ["Pd", "4i", 0, 0.5, 0.1251], ["Pd", "4i", 0, 0.5, 0.3748], ["Pt", "1b", 0, 0, 0.5]]}}, "notes_on_the_results": {"notes": ["The relaxed crystal is itself among the listed phases, one from Alexandria.", "Weak moments appear on a coarse mesh of k-points, but not on the finest."]}, "run_times": {"relaxation_and_ground_state": ["The learned potential PET-MAD, first guess at the structure, which DFT may not use (16 atoms): 11 s on 4 vCPUs (AMD EPYC).", "r²SCAN single point, 5 runs (16 atoms): from 23 s (32 k-points, spin-polarised) to 60 s (200 k-points, spin-polarised, light settings) on 4 vCPUs (Intel Xeon), summing to 3.3 min.", "r²SCAN single point, 38 runs (spin-polarised): from 13 s (16 atoms, 243 k-points, light settings) to 6.1 min (32 atoms, 100 k-points, light settings) on 16 vCPUs, summing to 40 min.", "r²SCAN relaxation, 8 runs (spin-polarised): from 30 s (16 atoms, 196 k-points, 4 steps) to 8.7 min (32 atoms, 576 k-points, 5 steps) on 16 vCPUs, summing to 30 min.", "r²SCAN single point with band energies (16 atoms, 196 k-points, bands at 111 k-points): 17 s on 16 vCPUs (Intel Xeon).", "r²SCAN single point with density of states (16 atoms, 98 k-points, 784-point k-mesh for the density of states): 8 s on 16 vCPUs (AMD EPYC).", "r²SCAN+SOC single point with density of states (16 atoms, 98 k-points, 784-point k-mesh for the density of states): 1.8 min on 16 vCPUs (Intel Xeon).", "Together these used 20 vCPU-hours."]}}